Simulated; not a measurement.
{"formula": "MnTi2O5", "space_group": "Cmcm", "property": "refractive index and optical absorption", "method": {"name": "r²SCAN+U by independent particles, moved to HSE06's gap, without excitons, local fields, phonons or spin–orbit coupling", "program": "dft", "known_error": "We have no test on magnets, and in our tests on 54 other crystals with direct gaps over 1.2 eV, it missed the refractive index measured below the gap by 3% on average."}, "notes": ["In a magnet one shift for all transitions is crude, and those within an ion's own shell, which colour many such crystals, are missing.", "The onsets share the error of HSE06's gap. In our tests on 44 magnetic insulators of 3d metals, HSE06 missed the measured gap, mostly an edge of absorption, by 0.7 eV on average, and was usually too wide.", "The remaining notes are on the crystal's structure and ground state.", "In our tests on oxides of divalent Mn or Ni, the gap in r²SCAN with a U was mostly too narrow, by up to 1.8 eV.", "r²SCAN+U can choose the wrong magnetic order, or give one to a crystal that really has none."], "caution": "Some of these results are doubtful; see the notes after them.", "structure": {"cell": {"a": 3.725, "b": 9.916, "c": 10.263}, "sites": [["Mn", "4c", 0, 0.1916, 0.25], ["Ti", "8f", 0, 0.1319, 0.5664], ["O", "4c", 0, 0.7959, 0.25], ["O", "8f", 0, 0.0456, 0.1094], ["O", "8f", 0, 0.3139, 0.0575]], "relaxed_in": "r²SCAN+U (U = 1.7 eV on Mn and 1.4 eV on Ti)", "starting_structure": "a calculated one from the Open Quantum Materials Database"}, "values": {"refractive_index_at_long_wavelengths": 2.21, "electronic_permittivity": 4.89, "refractive_index_at_589_nm": 2.32, "refractive_index_at_589_nm_by_polarisation": {"along a": 2.25, "along b": 2.44, "along c": 2.28}, "birefringence_at_long_wavelengths": 0.146, "birefringence_at_589_nm": 0.183, "abbe_number": 13, "onset_of_direct_absorption_at_1_per_μm_eV": 2.88, "onset_above_band_gap_eV": 0.05, "onset_of_direct_absorption_at_10_per_μm_eV": 3.44, "direct_absorption_at_589_nm_per_μm": 0, "efficiency_of_an_ideal_solar_cell_0.5_μm_thick_by_direct_absorption_percent": 5.6}, "ground_state": {"method": "r²SCAN+U", "program": "dft", "energy_above_hull_meV_per_atom": 16, "magnetic_order": "antiferromagnetic"}, "notes_on_the_results": {"notes": ["Every transition is moved up by 0.87 eV, which makes the least direct gap 2.87 eV, as in HSE06. The band gap in HSE06 is 2.83 eV, and without phonons nothing is absorbed between the two.", "The transition across r²SCAN+U's least direct gap is weak: its Kane energy 2|p|²/m is 0.09 eV, as a mean over polarisations (0.27 along a, 0.01 along b and 0.00 along c). That is summed over the 2 transitions within about 0.03 eV of the lowest. The first transition at that point whose mean Kane energy is 1 eV or more lies 1.93 eV higher.", "Some polarisation reaches 1 per μm at 2.87 eV, and at 3.35 eV all of them do, a spread of 0.48 eV. By axis, it is first reached at 2.87 eV along a, 3.05 eV along b and 3.35 eV along c.", "Up to 10 eV, the mean ε₂, smoothed, has peaks of 3.2 at 3.8 eV, 6.1 at 5.9 eV, 5.9 at 7.8 eV and 6.1 at 8.9 eV.", "Sunlight (AM1.5G) offers 2.9 mA/cm² above the band gap of 2.83 eV, of which a film 500 nm thick on a mirror, with no reflection at its front, absorbs 2.4. With only the radiative loss of a perfect absorber with that gap, a film's efficiency would be 5.6%.", "The order of its spins splits polarisations that the given structure makes alike, so the spread of the onsets is unsure, and the birefringence may owe something to that order."]}, "run_times": {"this_property": ["HSE06 single point with band energies (32 atoms, 24 k-points, bands at 6 k-points, spin-polarised): 78 s on 16 vCPUs (AMD EPYC).", "r²SCAN+U single point with independent-particle optics, 2 runs (32 atoms, 96 k-points, spin-polarised): 62 s (1 k-point for the optics, 104 empty bands) and 47 min (146 empty bands) on 16 vCPUs (AMD EPYC).", "Together these used 13 vCPU-hours."]}}